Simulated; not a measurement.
{"material": "amorphous Sr₀.₈Al₀.₂O₁.₁ on 4H-SiC", "family": "amorphous insulators on GaN and silicon carbide", "design": {"channel": "4H-SiC", "host": "Sr", "guest": "Al", "share": 0.2, "nitrogen": 0}, "what": "one cell of amorphous Sr₀.₈Al₀.₂O₁.₁", "formula": "Al10Sr40O55", "method": "Quenched from the melt with the learned potential PET-MAD, which also gave the vibrations, and relaxed with its cell in r²SCAN (our DFT code). The gap with vibrations is from one snapshot, so its difference from the gap at rest is noisy. A gap is at Γ. It passes over one filled level for every 20 anions, and up to as many empty ones that are spread over fewer than ten atoms. Our DFT code is version 0.2.0, and VASP is version 6.6.1, in our patched build r10. PET-MAD gives forces in two ways, as the gradient of its energy and by a quicker direct prediction, which needn't agree with it. This cell was quenched with the gradient, and the glasses in the method's own check against measurements with the direct forces. The optical permittivity is from r²SCAN in VASP.", "check_against_measurements": {"summary": "Barriers for holes were compared with 18 photoemission values from three groups, mostly of simple oxides on GaN. A change of insulator within one group's values was 0.63 eV off, against 1.03 eV for predicting no change, but among the metal oxides alone it was hardly better than predicting no change. Barriers for electrons failed the same check (1.6 eV off, no better than no change), and oxynitrides, the interface's own dipole and the other properties are unchecked.", "properties": {"barrier for holes": {"bar": "missed, with an error in a change of 0.63 eV, where 0.5 was allowed and predicting no change gives 1.03", "least_change_taken_as_resolved": "0.65 eV"}}, "failed": {"barrier for electrons": "an error in a change of 1.63 eV, against a bar of 0.50 and 1.60 for predicting no change"}}, "known_limit": "Against 12 measured cases on GaN and SiC, ten of this method's conduction edges were within about 0.8 eV, as often high as low. MgO's was about 3 eV too low, and that of an oxide of Al and Ti 1.5 eV too high. So a change in the barrier for electrons between insulators was no better than predicting none.", "caveats": ["By our own rule, a cell is partly crystallised if its cations' strongest Bragg peak is over half a perfect crystal's. Glassy ones have 0.15 to 0.4 of it, and some lie between.", "The hybrid's gaps of these glasses can miss those of real films by about 2 eV either way. Silica's is 9.9 eV against a measured 8.9 (Afanas'ev and Stesmans, 2000), and MgO's barriers on GaN are 2.3 eV for holes and 0.1 for electrons, against a measured 1.2 and 2.8 (Supardan and colleagues, 2019)."], "quench_ps": 13.8, "partly_crystallised": false, "density_g_cm3": 4.159, "optical_permittivity_zz": 3.132, "gap_ev": {"r2scan": 3.161, "hse06": 4.101, "dielectric_dependent_pbe0": 5.43, "dielectric_dependent_pbe0_with_vibrations": 5.254}, "cations": {"Al": {"anions_around": 4.0, "median_bond_angstrom": 1.767}, "Sr": {"anions_around": 5.475, "median_bond_angstrom": 2.53}}, "largest_force_left_ev_angstrom": 0.03, "structure_from_learned_potential": {"lattice_angstrom": [[12.33, 0.0, 0.0], [0.0, 12.33, 0.0], [0.0, 0.0, 12.33]], "sites_fractional": [["Sr", 0.3081, 0.5242, 0.6778], ["O", 0.3972, 0.4312, 0.5129], ["Sr", 0.7401, 0.2911, 0.556], ["Sr", 0.0588, 0.6919, 0.6932], ["Al", 0.9295, 0.2639, 0.8289], ["Sr", 0.4439, 0.1245, 0.4832], ["O", 0.1025, 0.5385, 0.2791], ["Sr", 0.0119, 0.6834, 0.1683], ["Sr", 0.1318, 0.1544, 0.249], ["Sr", 0.2217, 0.3307, 0.4783], ["Sr", 0.9477, 0.4618, 0.3633], ["Sr", 0.7396, 0.1127, 0.8426], ["O", 0.8909, 0.5848, 0.7659], ["O", 0.5847, 0.7693, 0.1681], ["O", 0.7837, 0.9123, 0.8825], ["O", 0.8362, 0.2513, 0.7198], ["O", 0.0342, 0.8032, 0.3348], ["Sr", 0.7967, 0.693, 0.9295], ["O", 0.114, 0.8224, 0.8222], ["O", 0.1316, 0.0511, 0.7458], ["Sr", 0.7348, 0.7357, 0.2899], ["Sr", 0.2118, 0.9078, 0.1211], ["O", 0.8088, 0.1534, 0.4431], ["Al", 0.6574, 0.877, 0.8266], ["Al", 0.2623, 0.0991, 0.6991], ["Sr", 0.9218, 0.2112, 0.0716], ["Sr", 0.781, 0.669, 0.5998], ["O", 0.8073, 0.4722, 0.5149], ["O", 0.3067, 0.192, 0.7959], ["O", 0.275, 0.0096, 0.2827], ["O", 0.7719, 0.5267, 0.2893], ["O", 0.9023, 0.5837, 0.0464], ["Sr", 0.0146, 0.1515, 0.6297], ["O", 0.1625, 0.5574, 0.8145], ["Al", 0.1951, 0.9341, 0.8024], ["O", 0.9294, 0.2506, 0.266], ["Sr", 0.2201, 0.3682, 0.8609], ["Sr", 0.4649, 0.6306, 0.4819], ["Al", 0.709, 0.5133, 0.4177], ["Sr", 0.9672, 0.9291, 0.9506], ["O", 0.9414, 0.1319, 0.8852], ["O", 0.0488, 0.0466, 0.1035], ["Al", 0.5273, 0.3937, 0.5572], ["Al", 0.9379, 0.1966, 0.3984], ["O", 0.5205, 0.9455, 0.4811], ["Sr", 0.5309, 0.6209, 0.8033], ["O", 0.3821, 0.4794, 0.1712], ["O", 0.349, 0.7303, 0.3647], ["Sr", 0.1392, 0.1393, 0.9308], ["O", 0.408, 0.8837, 0.096], ["O", 0.1598, 0.5, 0.5558], ["O", 0.878, 0.8371, 0.1045], ["O", 0.5809, 0.463, 0.6706], ["Sr", 0.4563, 0.8856, 0.3023], ["Sr", 0.9291, 0.952, 0.2593], ["Sr", 0.4826, 0.2824, 0.7814], ["O", 0.6569, 0.7656, 0.7381], ["O", 0.6661, 0.5479, 0.9426], ["Sr", 0.4326, 0.0013, 0.9154], ["Sr", 0.3374, 0.661, 0.1832], ["Sr", 0.2034, 0.4145, 0.1746], ["O", 0.5199, 0.1689, 0.3167], ["O", 0.3176, 0.9637, 0.7241], ["O", 0.7269, 0.1378, 0.0592], ["Sr", 0.0033, 0.4974, 0.9162], ["Sr", 0.7044, 0.9341, 0.0864], ["O", 0.13, 0.3086, 0.028], ["Sr", 0.2507, 0.6986, 0.9134], ["Sr", 0.1747, 0.9586, 0.4513], ["O", 0.4344, 0.671, 0.9966], ["O", 0.5428, 0.2546, 0.5905], ["Sr", 0.985, 0.4522, 0.6245], ["O", 0.7297, 0.9702, 0.2773], ["Al", 0.9719, 0.7813, 0.4642], ["Al", 0.5032, 0.7841, 0.0507], ["O", 0.9697, 0.6426, 0.5058], ["Sr", 0.1654, 0.6473, 0.4239], ["O", 0.1791, 0.7194, 0.0854], ["Sr", 0.7163, 0.9736, 0.4688], ["O", 0.4068, 0.6863, 0.6612], ["O", 0.9967, 0.2957, 0.4872], ["O", 0.2355, 0.9688, 0.9354], ["Sr", 0.7028, 0.1719, 0.2637], ["O", 0.2495, 0.1378, 0.5638], ["O", 0.0286, 0.0845, 0.4021], ["Sr", 0.3919, 0.139, 0.1871], ["O", 0.6099, 0.3279, 0.131], ["O", 0.072, 0.8328, 0.5536], ["O", 0.5894, 0.9913, 0.7745], ["O", 0.6346, 0.2789, 0.8975], ["Sr", 0.7627, 0.4635, 0.0972], ["O", 0.8769, 0.3486, 0.9313], ["O", 0.2774, 0.2786, 0.294], ["Al", 0.613, 0.2257, 0.0291], ["O", 0.0496, 0.3085, 0.7665], ["O", 0.4917, 0.1502, 0.0206], ["Sr", 0.4745, 0.3657, 0.2948], ["O", 0.8359, 0.8241, 0.4619], ["O", 0.3972, 0.4461, 0.8463], ["O", 0.6069, 0.4143, 0.436], ["Sr", 0.493, 0.4724, 0.0153], ["O", 0.5787, 0.8438, 0.9443], ["Sr", 0.7345, 0.4278, 0.8068], ["Sr", 0.478, 0.869, 0.6505], ["O", 0.6545, 0.6428, 0.4462]]}, "structure_after_r2scan": {"lattice_angstrom": [[12.448, 0.097, -0.014], [0.097, 12.309, 0.079], [-0.014, 0.079, 12.128]], "sites_fractional": [["Sr", 0.3121, 0.5221, 0.6841], ["O", 0.3975, 0.4306, 0.5138], ["Sr", 0.7402, 0.2921, 0.5518], ["Sr", 0.0632, 0.6892, 0.6946], ["Al", 0.9286, 0.2632, 0.8286], ["Sr", 0.4439, 0.1288, 0.4871], ["O", 0.099, 0.531, 0.2853], ["Sr", 0.0159, 0.6814, 0.1708], ["Sr", 0.1329, 0.1602, 0.2402], ["Sr", 0.2205, 0.3322, 0.4791], ["Sr", 0.9415, 0.4539, 0.3555], ["Sr", 0.738, 0.1154, 0.8394], ["O", 0.8929, 0.5852, 0.7671], ["O", 0.5823, 0.7706, 0.1673], ["O", 0.7825, 0.9134, 0.8777], ["O", 0.8376, 0.2547, 0.7171], ["O", 0.0438, 0.8043, 0.335], ["Sr", 0.7988, 0.6934, 0.9338], ["O", 0.1134, 0.8198, 0.8264], ["O", 0.1288, 0.0489, 0.7424], ["Sr", 0.736, 0.7366, 0.2847], ["Sr", 0.2109, 0.9049, 0.1237], ["O", 0.8116, 0.1473, 0.4472], ["Al", 0.6573, 0.8811, 0.8204], ["Al", 0.2581, 0.0969, 0.6974], ["Sr", 0.9146, 0.2024, 0.0725], ["Sr", 0.7864, 0.6726, 0.5976], ["O", 0.8077, 0.4743, 0.5153], ["O", 0.3029, 0.1866, 0.7969], ["O", 0.2765, 0.0148, 0.2759], ["O", 0.7684, 0.5282, 0.2874], ["O", 0.9052, 0.5796, 0.0513], ["Sr", 0.0059, 0.1448, 0.6269], ["O", 0.1653, 0.5533, 0.8246], ["Al", 0.1925, 0.931, 0.8018], ["O", 0.9152, 0.2558, 0.2643], ["Sr", 0.2215, 0.3624, 0.8691], ["Sr", 0.4685, 0.6334, 0.4877], ["Al", 0.7077, 0.5173, 0.4186], ["Sr", 0.9649, 0.9267, 0.9486], ["O", 0.9383, 0.1288, 0.8828], ["O", 0.042, 0.041, 0.1047], ["Al", 0.5273, 0.3966, 0.5613], ["Al", 0.9357, 0.1948, 0.3953], ["O", 0.5188, 0.9484, 0.4793], ["Sr", 0.5358, 0.6294, 0.8043], ["O", 0.3874, 0.4823, 0.1729], ["O", 0.3498, 0.7355, 0.3693], ["Sr", 0.1334, 0.136, 0.9297], ["O", 0.4073, 0.8835, 0.0893], ["O", 0.1613, 0.5004, 0.5646], ["O", 0.8739, 0.8314, 0.1053], ["O", 0.5773, 0.4735, 0.6704], ["Sr", 0.455, 0.8927, 0.3004], ["Sr", 0.9272, 0.9494, 0.2633], ["Sr", 0.48, 0.2711, 0.7896], ["O", 0.656, 0.7722, 0.7286], ["O", 0.6703, 0.5495, 0.9432], ["Sr", 0.4272, 0.0019, 0.9129], ["Sr", 0.3529, 0.6658, 0.1856], ["Sr", 0.2089, 0.4231, 0.1729], ["O", 0.5169, 0.1676, 0.3154], ["O", 0.3141, 0.9605, 0.7236], ["O", 0.7239, 0.135, 0.0571], ["Sr", 0.0012, 0.4948, 0.9146], ["Sr", 0.7026, 0.9333, 0.0837], ["O", 0.1409, 0.2922, 0.0448], ["Sr", 0.2538, 0.6971, 0.9156], ["Sr", 0.1773, 0.9582, 0.449], ["O", 0.4394, 0.6713, 0.9929], ["O", 0.5465, 0.2576, 0.5953], ["Sr", 0.9849, 0.4514, 0.6222], ["O", 0.7272, 0.971, 0.275], ["Al", 0.9772, 0.7846, 0.4647], ["Al", 0.5046, 0.7855, 0.046], ["O", 0.9737, 0.6464, 0.5091], ["Sr", 0.167, 0.6436, 0.4239], ["O", 0.1871, 0.7119, 0.094], ["Sr", 0.714, 0.9711, 0.4689], ["O", 0.4032, 0.6887, 0.6679], ["O", 0.9937, 0.2932, 0.4848], ["O", 0.2317, 0.9676, 0.9361], ["Sr", 0.6986, 0.1705, 0.2641], ["O", 0.2508, 0.1371, 0.5596], ["O", 0.0289, 0.0848, 0.3938], ["Sr", 0.3887, 0.1486, 0.1813], ["O", 0.6086, 0.3254, 0.132], ["O", 0.0697, 0.8394, 0.5584], ["O", 0.5875, 0.9978, 0.7712], ["O", 0.6383, 0.284, 0.8958], ["Sr", 0.7656, 0.4575, 0.0975], ["O", 0.8773, 0.3463, 0.9335], ["O", 0.2787, 0.2828, 0.2939], ["Al", 0.6126, 0.2265, 0.0268], ["O", 0.05, 0.3069, 0.7728], ["O", 0.4908, 0.1563, 0.0101], ["Sr", 0.4742, 0.3663, 0.3004], ["O", 0.8421, 0.8278, 0.453], ["O", 0.3956, 0.4361, 0.8512], ["O", 0.6069, 0.4192, 0.4383], ["Sr", 0.4978, 0.4716, 0.0149], ["O", 0.5804, 0.8423, 0.9383], ["Sr", 0.7331, 0.4299, 0.8028], ["Sr", 0.4745, 0.8706, 0.6497], ["O", 0.6558, 0.6482, 0.4464]]}, "run_times": ["r²SCAN and HSE06 on the channel's crystal in our DFT code (8 atoms): 8 s on 16 vCPUs (Intel Xeon).", "melt and quench of the insulator on the channel with PET-MAD, 10 runs (285 atoms): 1,040 to 2,829 s each on 16 vCPUs (AMD EPYC).", "r²SCAN relaxation of the stack in our DFT code, 10 runs (381 atoms): 298 to 1,256 s each on 16 vCPUs (Intel Xeon).", "melt, quench and vibrations of the glass with PET-MAD, on its energy's gradient, 6 runs (105 atoms): 1,636 to 2,085 s each on 4 vCPUs (Intel Xeon).", "r²SCAN relaxation of the glass in our DFT code, 6 runs (105 atoms): 107 to 632 s each on 16 vCPUs (AMD EPYC, Intel Xeon).", "levels of the glass in our DFT code, once with HSE06 and twice with dielectric-dependent PBE0, 6 runs (105 atoms): 233 to 702 s each on 16 vCPUs (AMD EPYC, Intel Xeon)."]}